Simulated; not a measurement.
{"what": "the Al 2p and O 1s XPS lines at a defect", "defect": "a vacancy of O", "place": "3.1 Å into the amorphous Al₂O₃ from interface 2, amorphous ZrO₂ over amorphous Al₂O₃", "stack": "amorphous ZrO₂ on amorphous Al₂O₃", "series": ["XPS lines: the O vacancy in a stack of amorphous ZrO₂ on amorphous Al₂O₃, by its depth at interface 2, amorphous ZrO₂ over amorphous Al₂O₃"], "model": "The clean cell has 250 atoms and is 11.0 × 11.0 Å in the plane. It repeats 12 Å of amorphous ZrO₂ and 11 Å of amorphous Al₂O₃, with no vacuum. The periodic stack has 12 Å of amorphous ZrO₂ and 11 Å of amorphous Al₂O₃, with two abrupt interfaces and no hydrogen. Both glasses were melted and quenched together, with walls to keep their cations from mixing, on the learned potential NEP89, and then annealed on the learned potential PET-MAD, while a restraint kept the layers from polarising along the normal. This one was chosen from 8 that r²SCAN relaxed, by their energies, gaps, built-in fields and odd coordinations. It was made with Hf, of which Zr then replaced all. r²SCAN aged it by keeping whichever of 294 local disturbances lowered it, and relaxed its atoms and its period at a fixed area. The glass rearranged a little on that replacement, with atoms moving by up to 1.3 Å. It is one model of many possible local structures.", "method": "XPS binding energies by ΔSCF in VASP 6.6.1, with plane waves to 420 eV and PAW potentials, in the screened hybrid HSE06, the meta-GGA r²SCAN and the GGA PBEsol, each self-consistent. A binding energy is the total energy with one core electron taken from one atom, less the ground state's, with the atoms held. The valence electrons relax about the hole. The hole is spherical and has no spin, and the other core electrons are frozen, so there are no multiplets, spin–orbit splittings, satellites or widths. The structures were relaxed beforehand in our DFT code's HSE06. The runs have the one k-point (¼, ¼, ¼). The electron leaves the cell, and the hole's periodic images are removed by this study's own solution of Komsa and Pasquarello's model, with the layers' calculated optical permittivities. That leaves a lone hole at its nearest interface, with the thick layer on each side going on for ever, and with any layer of under 8.5 Å between them as it is. No layer has free carriers. The defect has the lowest form that a search found near its site, from starts that were built by rule or proposed by learned potentials. It's named as it was built, and its bonds show what it became. Only a few of the added and near atoms have a hole. Most near ones were picked for a bond to an added atom or for the largest change of their potential in our DFT code, so they aren't typical. Each charge has the spin that a search for lower electronic states found in our DFT code, and keeps it with the hole. Of the charges that stayed at the defect, those given are up to three that HSE06 has lowest as the Fermi level crosses the gap of amorphous ZrO₂, with the one at its top, and the neutral one of a bare O vacancy. None under −4 was tried, and those over +4 only for some impurities and added protons. The defect's own images are removed by that model too, with static permittivities, and its cell is lined up with the clean stack at the far atoms. The PAW files are Al_GW, O and Zr_sv. VASP's warning from BRMIX comes once, as a charged cell's run starts from neutral atoms' densities, and is harmless there. Where mixing didn't settle, a run went on by direct minimisation, and any error from FEXCP is that first try's.", "known_errors": "Against measurements, this study's HSE06 values (r²SCAN's at metals) were off on average by 0.32 eV (28.4%) in 55 shifts of atoms at interfaces or defects (with the right sign in 50 of the 51 of 0.3 eV or more), 0.33 eV (12.1%) in 16 shifts between layers (with the right sign in 16 of the 16 of 0.3 eV or more) and 0.42 eV (42% of a typical shift of 1 eV) in 38 lines counted from another element's or from a metal's Fermi level. Our marks are 25% with nine right signs in ten for each of the first two groups, and 0.5 eV for the third. By those, the first misses. Without GeO₂'s values, whose miss led us to change Ge's PAW file, the first group was 0.29 eV (26.6%) off, and the first misses. 49 more measured values have no calculated one. A measured peak's assignment to a bonding is itself often inferred, and some were measured on another shell, as Ga's and Ge's 3d. Of the shifts in the first two groups, O's 12 were 0.50 eV (32.1%) off. As a test of the frozen core, HSE06's shifts between gas molecules were set against all-electron ΔSCF in PySCF: Al 2p was, on average over 2 shifts, 0.15 eV (12%) off; O 1s was, on average over 15 shifts, 0.02 eV (1%) off. In r²SCAN, a cell of twice the area moved six shifts in three clean stacks by up to 0.04 eV (4% of a shift of 1 eV), and a 4 × 4 mesh of k-points by up to 0.01. A shift between two layers includes this model's interface dipole. Its error can only be judged from the band offsets, which have the functional's own error too. Over this study's defects the size checks average 0.02, 0.03 and 0.07 eV at charges 0, ±1 and ±2 (about 9, 3 and 6% of the initial-state changes), though far-reaching forms have none. At ±3 and ±4, where few have one, the correction for the defect's images averages 0.4 eV (25%). No higher charge has one, so those are the least sure. ", "notes": ["With the defect in charge +2, the defect has rebonded, and left the site at which it was built; O174 lies 1.6 Å from its own site in the clean stack; 4 bonds beyond the defect's own atoms have formed or broken, so the changes include a rearrangement of the stack.", "With the defect in charge 0, 4 bonds beyond the defect's own atoms have formed or broken, so the changes include a rearrangement of the stack."], "conventions": "A shift is positive where the binding energy is higher, and counts from a layer's mean line in the clean stack: Al 2p from that of the amorphous Al₂O₃ and O 1s from that of the amorphous ZrO₂. A mean line is that of the layer's regular inner atoms, with their mean initial state and the mean screening of up to three of them. A shift's initial-state part is that of the core's Kohn–Sham level in the ground state, and its final-state part is the rest, which comes from how the hole is screened. Each binding energy is calculated as a difference from the same line in a gas, and put on an absolute scale by the measured Al 2p at 79.33 eV in Al(C₅H₇O₂)₃ (as given in Schaaf, Lawrence Berkeley Laboratory preprint LBL-4176, 1975, on an old scale that is probably about 0.2 eV low) and O 1s at 539.9 eV in H₂O (as given in Huang, J. Chem. Theory Comput., 20, 7990, 2024). A shift uses no measured value. The valence edge of amorphous ZrO₂ is its bulk's, at the layer's middle in the clean stack, in each functional's own bands, and a crystal's includes spin–orbit coupling. Its distance from this cell's last filled level is our DFT code's, with r²SCAN's for PBEsol. A measurement from the Fermi level is higher by that level's height over the edge. An IAO charge is an atom's charge in our DFT code's intrinsic atomic orbitals, in HSE06, without the hole. Atoms keep their numbers in the clean stack. A depth counts from the plane that divides two layers, which an interface's own atoms can lie on either side of. Interface 1 is amorphous ZrO₂ under amorphous Al₂O₃. Interface 2 is amorphous ZrO₂ over amorphous Al₂O₃. Added atoms follow the last. A change is an atom's binding energy with the defect, less its own in the clean stack. Places in Å count from the defect's centre, with z across the layers. A size check is what a cell of twice the area, relaxed again, would add to a line's initial-state part, going by the potential at that atom in our DFT code's HSE06. The values don't include it.", "mean_lines_of_the_clean_stack": [{"line": "O 1s", "layer": "amorphous ZrO₂", "inner_atoms": 39, "of_which_a_hole_counts_in_the_mean": 3, "shift_eV": "the zero", "O 1s binding energy from the valence edge of amorphous ZrO₂, eV": {"HSE06": 527.23, "r²SCAN": 527.95, "PBEsol": 528.38}, "standard_deviation_of_their_initial_state_shifts_in_PBEsol_eV": 0.19, "slope_of_the_layer's_initial_state_shifts_along_z_in_PBEsol_eV_per_nm": -0.05, "part of the line that is screening by the other layers, in the continuum model, eV": 0.04}, {"line": "Al 2p", "layer": "amorphous Al₂O₃", "inner_atoms": 23, "of_which_a_hole_counts_in_the_mean": 3, "shift_eV": "the zero", "Al 2p binding energy from the valence edge of amorphous ZrO₂, eV": {"HSE06": 71.8, "r²SCAN": 72.52, "PBEsol": 72.81}, "standard_deviation_of_their_initial_state_shifts_in_PBEsol_eV": 0.24, "slope_of_the_layer's_initial_state_shifts_along_z_in_PBEsol_eV_per_nm": -0.32, "part of the line that is screening by the other layers, in the continuum model, eV": -0.06}, {"line": "O 1s", "layer": "amorphous Al₂O₃", "inner_atoms": 39, "of_which_a_hole_counts_in_the_mean": 3, "shift_eV": {"HSE06": 0.86, "r²SCAN": 0.94, "PBEsol": 0.85}, "O 1s binding energy from the valence edge of amorphous ZrO₂, eV": {"HSE06": 528.09, "r²SCAN": 528.88, "PBEsol": 529.23}, "standard_deviation_of_their_initial_state_shifts_in_PBEsol_eV": 0.44, "slope_of_the_layer's_initial_state_shifts_along_z_in_PBEsol_eV_per_nm": -0.32, "part of the line that is screening by the other layers, in the continuum model, eV": -0.08}], "the_same_atoms_in_the_clean_stack": [{"atom": "Al147", "place": "3.0 Å into the amorphous Al₂O₃ from interface 2", "bonds_angstrom": {"O235": 1.729, "O203": 1.789, "O212": 1.814, "O200": 1.834, "O183": 2.049}, "iao_charge": 1.3, "Al 2p shift, eV": {"HSE06": -0.12, "r²SCAN": -0.14, "PBEsol": -0.15}, "parts_of_PBEsol's_shift_eV": {"initial_state": -0.03, "final_state": -0.12}}, {"atom": "O98", "place": "4.2 Å into the amorphous Al₂O₃ from interface 2", "bonds_angstrom": {"Al154": 1.734, "Al142": 1.815, "Al171": 1.859}, "bond_angles_degrees": [98, 112, 116], "iao_charge": -0.91, "O 1s shift, eV": {"HSE06": 1.09, "r²SCAN": 1.14, "PBEsol": 1.07}, "parts_of_PBEsol's_shift_eV": {"initial_state": -0.21, "final_state": 1.28}}, {"atom": "O174", "place": "2.8 Å into the amorphous Al₂O₃ from interface 2", "bonds_angstrom": {"Al143": 1.791, "Al135": 1.875, "Al139": 1.9}, "bond_angles_degrees": [96, 125, 137], "iao_charge": -0.89, "O 1s shift, eV": {"HSE06": 0.59, "r²SCAN": 0.64, "PBEsol": 0.58}, "parts_of_PBEsol's_shift_eV": {"initial_state": -0.52, "final_state": 1.1}}, {"atom": "O112", "place": "3.8 Å into the amorphous Al₂O₃ from interface 2", "bonds_angstrom": {"Al166": 1.739, "Al151": 1.801, "Al139": 1.853}, "bond_angles_degrees": [93, 125, 142], "iao_charge": -0.91, "O 1s shift, eV": {"HSE06": 1.0, "r²SCAN": 1.05, "PBEsol": 0.98}, "parts_of_PBEsol's_shift_eV": {"initial_state": -0.39, "final_state": 1.37}}], "with_the_defect": [{"charge": "+2", "net_spin_moment_mu_B": 0, "Fermi levels at which our DFT code's HSE06 has it lowest of the charges that stayed at the defect, in eV over the valence edge of amorphous ZrO₂ where that layer comes nearest, in a gap of 5.06 eV": [0.0, 4.24], "place": "3.1 Å into the amorphous Al₂O₃ from interface 2", "new_bonds_angstrom": {"O60–Al151": 2.0, "O98–Al151": 1.96, "O109–Al170": 1.96, "O115–Al126": 2.09, "Al147–O174": 1.93}, "broken_bonds_angstrom": {"Zr7–O109": 3.14, "Al135–O174": 3.93}, "atoms_with_a_hole": [{"atom": "Al147", "which": "1.7 Å from the defect's centre", "place": "3.0 Å into the amorphous Al₂O₃ from interface 2", "bonds_angstrom": {"O203": 1.776, "O212": 1.834, "O200": 1.852, "O174": 1.93, "O183": 1.974}, "iao_charge": 1.34, "Al 2p shift, eV": {"HSE06": 1.0, "r²SCAN": 0.96, "PBEsol": 0.89}, "parts_of_PBEsol's_shift_eV": {"initial_state": 1.05, "final_state": -0.16}, "change_eV": {"HSE06": 1.12, "r²SCAN": 1.1, "PBEsol": 1.04}, "parts_of_PBEsol's_change_eV": {"initial_state": 1.08, "final_state": -0.04}, "size_check_eV": 0.05}, {"atom": "O98", "which": "4.4 Å from the defect's centre", "place": "4.1 Å into the amorphous Al₂O₃ from interface 2", "bonds_angstrom": {"Al154": 1.799, "Al142": 1.925, "Al151": 1.959, "Al171": 2.042}, "iao_charge": -0.87, "O 1s shift, eV": {"HSE06": 2.18, "r²SCAN": 2.23, "PBEsol": 2.1}, "parts_of_PBEsol's_shift_eV": {"initial_state": 1.0, "final_state": 1.1}, "change_eV": {"HSE06": 1.09, "r²SCAN": 1.08, "PBEsol": 1.04}, "parts_of_PBEsol's_change_eV": {"initial_state": 1.22, "final_state": -0.18}, "size_check_eV": 0.14}, {"atom": "O174", "which": "1.2 Å from the defect's centre", "place": "3.2 Å into the amorphous Al₂O₃ from interface 2", "bonds_angstrom": {"Al139": 1.748, "Al143": 1.881, "Al147": 1.93}, "bond_angles_degrees": [99, 120, 138], "iao_charge": -0.89, "O 1s shift, eV": {"HSE06": 1.82, "r²SCAN": 1.87, "PBEsol": 1.73}, "parts_of_PBEsol's_shift_eV": {"initial_state": 0.63, "final_state": 1.1}, "change_eV": {"HSE06": 1.24, "r²SCAN": 1.23, "PBEsol": 1.16}, "parts_of_PBEsol's_change_eV": {"initial_state": 1.15, "final_state": 0.01}, "size_check_eV": 0.04}, {"atom": "O112", "which": "2.4 Å from the defect's centre", "place": "3.8 Å into the amorphous Al₂O₃ from interface 2", "bonds_angstrom": {"Al139": 1.765, "Al166": 1.799, "Al151": 1.829}, "bond_angles_degrees": [117, 120, 121], "iao_charge": -0.89, "O 1s shift, eV": {"HSE06": 1.92, "r²SCAN": 1.96, "PBEsol": 1.84}, "parts_of_PBEsol's_shift_eV": {"initial_state": 0.46, "final_state": 1.38}, "change_eV": {"HSE06": 0.92, "r²SCAN": 0.91, "PBEsol": 0.86}, "parts_of_PBEsol's_change_eV": {"initial_state": 0.85, "final_state": 0.01}, "size_check_eV": 0.1}], "near_atoms_angstrom": {"O174": [0.88, -0.81, -0.07], "Al147": [1.31, 1.07, 0.04], "Al139": [-0.27, -1.36, -1.26], "O112": [-1.94, -1.26, -0.69], "O67": [-1.52, 1.44, -1.26], "O212": [0.2, 2.32, 0.81], "Al151": [-2.55, 0.39, -0.2], "O76": [-0.38, -0.38, -2.66], "O203": [2.36, 0.38, 1.3], "O183": [1.6, 1.12, -1.91], "O225": [-2.34, 0.36, 1.62], "Al143": [2.38, -1.49, 0.84], "Al138": [-0.25, 1.45, -2.59], "O108": [0.03, 0.66, 2.94], "Al144": [-1.49, -0.56, 2.99], "O185": [0.3, -2.89, -1.89], "O200": [2.58, 2.41, -0.12], "O98": [-4.28, 0.09, -1.06]}, "PBEsol's initial-state changes of the near atoms' lines, with no hole, eV": {"O174 1s": 1.15, "Al147 2p": 1.08, "Al139 2p": 0.38, "O112 1s": 0.85, "O67 1s": 0.91, "O212 1s": 0.52, "Al151 2p": 0.99, "O76 1s": 0.95, "O203 1s": 0.27, "O183 1s": 0.58, "O225 1s": 0.17, "Al143 2p": 0.85, "Al138 2p": 0.68, "O108 1s": 0.27, "Al144 2p": 0.21, "O185 1s": 1.14, "O200 1s": 0.05}}, {"charge": "0", "net_spin_moment_mu_B": 0, "Fermi levels at which our DFT code's HSE06 has it lowest of the charges that stayed at the defect, in eV over the valence edge of amorphous ZrO₂ where that layer comes nearest, in a gap of 5.06 eV": [4.25, 5.06], "place": "3.1 Å into the amorphous Al₂O₃ from interface 2", "new_bonds_angstrom": {"Zr9–O237": 2.28, "O60–Al151": 2.05, "O98–Al151": 2.06, "O115–Al126": 2.13, "Al139–Al147": 2.77}, "broken_bonds_angstrom": {"Zr36–O237": 3.1, "O86–Al161": 2.81, "Al147–O183": 2.55}, "atoms_with_a_hole": [{"atom": "Al147", "which": "1.4 Å from the defect's centre", "place": "2.9 Å into the amorphous Al₂O₃ from interface 2", "bonds_angstrom": {"O203": 1.817, "O212": 1.821, "O200": 1.979, "Al139": 2.768}, "iao_charge": 0.82, "Al 2p shift, eV": {"HSE06": -0.98, "r²SCAN": -1.06, "PBEsol": -0.88}, "parts_of_PBEsol's_shift_eV": {"initial_state": -0.24, "final_state": -0.64}, "change_eV": {"HSE06": -0.85, "r²SCAN": -0.92, "PBEsol": -0.73}, "parts_of_PBEsol's_change_eV": {"initial_state": -0.21, "final_state": -0.52}}, {"atom": "O98", "which": "4.5 Å from the defect's centre", "place": "4.1 Å into the amorphous Al₂O₃ from interface 2", "bonds_angstrom": {"Al154": 1.795, "Al142": 1.937, "Al171": 1.977, "Al151": 2.056}, "iao_charge": -0.86, "O 1s shift, eV": {"HSE06": 2.0, "r²SCAN": 2.05, "PBEsol": 1.93}, "parts_of_PBEsol's_shift_eV": {"initial_state": 0.86, "final_state": 1.07}, "change_eV": {"HSE06": 0.91, "r²SCAN": 0.9, "PBEsol": 0.87}, "parts_of_PBEsol's_change_eV": {"initial_state": 1.08, "final_state": -0.21}}, {"atom": "O174", "which": "2.4 Å from the defect's centre", "place": "2.7 Å into the amorphous Al₂O₃ from interface 2", "bonds_angstrom": {"Al143": 1.802, "Al135": 1.854, "Al139": 1.936}, "bond_angles_degrees": [95, 119, 138], "iao_charge": -0.9, "O 1s shift, eV": {"HSE06": 0.48, "r²SCAN": 0.53, "PBEsol": 0.48}, "parts_of_PBEsol's_shift_eV": {"initial_state": -0.36, "final_state": 0.84}, "change_eV": {"HSE06": -0.1, "r²SCAN": -0.11, "PBEsol": -0.09}, "parts_of_PBEsol's_change_eV": {"initial_state": 0.16, "final_state": -0.25}}, {"atom": "O112", "which": "2.4 Å from the defect's centre", "place": "3.7 Å into the amorphous Al₂O₃ from interface 2", "bonds_angstrom": {"Al166": 1.768, "Al151": 1.81, "Al139": 1.849}, "bond_angles_degrees": [110, 123, 126], "iao_charge": -0.89, "O 1s shift, eV": {"HSE06": 1.03, "r²SCAN": 1.08, "PBEsol": 1.01}, "parts_of_PBEsol's_shift_eV": {"initial_state": -0.17, "final_state": 1.18}, "change_eV": {"HSE06": 0.03, "r²SCAN": 0.02, "PBEsol": 0.03}, "parts_of_PBEsol's_change_eV": {"initial_state": 0.22, "final_state": -0.19}}], "near_atoms_angstrom": {"Al147": [0.92, 1.06, 0.2], "Al139": [-0.1, -1.26, -0.93], "O112": [-1.92, -1.25, -0.63], "O174": [0.84, -2.26, 0.44], "O203": [2.15, 0.2, 1.22], "Al151": [-2.48, 0.43, -0.22], "O76": [-0.37, -0.45, -2.54], "O67": [-1.64, 1.53, -1.33], "O212": [0.1, 2.5, 0.95], "Al138": [-0.18, 1.36, -2.49], "O225": [-2.39, 0.38, 1.62], "O183": [1.71, 1.15, -2.22], "O108": [-0.01, 0.75, 2.97], "Al143": [2.45, -1.69, 1.0], "O200": [2.41, 2.32, -0.08], "Al144": [-1.51, -0.49, 2.97], "O185": [0.24, -2.81, -1.95], "O98": [-4.33, 0.09, -1.05]}, "PBEsol's initial-state changes of the near atoms' lines, with no hole, eV": {"Al147 2p": -0.21, "Al139 2p": 0.0, "O112 1s": 0.22, "O174 1s": 0.16, "O203 1s": 0.11, "Al151 2p": 0.59, "O76 1s": -0.05, "O67 1s": 0.13, "O212 1s": -0.11, "Al138 2p": -0.17, "O225 1s": -0.04, "O183 1s": -0.99, "O108 1s": 0.08, "Al143 2p": 0.05, "O200 1s": -0.09, "Al144 2p": 0.04, "O185 1s": 0.07}}], "agreement_of_the_functionals_on_the_changes": {"margin": 0.1, "all methods": {"on_each_atom's_sign": {"agree": 6, "disagree": 0, "too_close_to_tell": 2}, "on_each_pair's_order": {"agree": 26, "disagree": 0, "too_close_to_tell": 2}}, "r²SCAN against HSE06": {"on_each_atom's_sign": {"agree": 6, "disagree": 0, "too_close_to_tell": 2}, "on_each_pair's_order": {"agree": 26, "disagree": 0, "too_close_to_tell": 2}, "mean_difference": -0.0188, "mean_absolute_difference_as_percent_of_the_mean_size": 2.4, "mean_absolute_difference_in_changes_between_atoms_as_percent_of_their_mean_size": 2.0}, "PBEsol against HSE06": {"on_each_atom's_sign": {"agree": 6, "disagree": 0, "too_close_to_tell": 2}, "on_each_pair's_order": {"agree": 26, "disagree": 0, "too_close_to_tell": 2}, "mean_difference": -0.0225, "mean_absolute_difference_as_percent_of_the_mean_size": 7.0, "mean_absolute_difference_in_changes_between_atoms_as_percent_of_their_mean_size": 8.5}}, "median minutes for one hole on 32 CPUs, with each functional starting from the last one's orbitals": {"PBEsol": 2.9, "r²SCAN": 3.9, "HSE06": 25.6}, "run_times": ["single points of the ground state in VASP, in PBEsol, then r²SCAN, then HSE06, 3 runs (249 to 250 atoms): 2,192 to 2,434 s each on 32 vCPUs (AMD EPYC, Intel Xeon).", "single points with a core hole in VASP, in PBEsol, then r²SCAN, then HSE06, 21 runs (249 to 250 atoms): 1,138 to 2,842 s each on 32 vCPUs (AMD EPYC, Intel Xeon)."]}